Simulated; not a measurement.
{"defect": "interstitial H", "place": "4.7 Å into the amorphous Si₃N₄ from interface 2, the N face, (000-1), of GaN under Si₃N₄", "stack": "Si₃N₄ on the polar faces of GaN", "series": ["interstitial H beside site 267 in a stack of Si₃N₄ on the polar faces of Al₀.₂₅Ga₀.₇₅N, and in stacks of the same bonding, by the channel's share of Al", "interstitial H in a stack of Si₃N₄ on the polar faces of GaN, by its depth at interface 1, the Ga face, (0001), of GaN under Si₃N₄"], "model": "The clean cell has 292 atoms and is 11.5 × 11.5 Å in the plane. It repeats 12 Å of GaN and 11 Å of amorphous Si₃N₄, with no vacuum. In the plane the GaN has r²SCAN's lattice constant (a = 3.184 Å). The film is one small network of about 3.0 g/cm³, which stands in for the glass. 10% of its atoms are H, which its band edges and permittivity leave out. Interface 1 has 13 Ga–N bonds to the film. Interface 2 has seven N–Si bonds to the film, with three threefold N atoms left unbonded to it. Both faces' bonding was chosen by counting electrons, to fill every bond and to offset the crystal's polarisation. In r²SCAN the highest filled level, which lies mostly on N in the film, is 0.4 eV over the channel's valence edge. The cell has one twofold N atom, five fourfold N atoms and one fivefold Si atom. The cell is one of 48 networks that were annealed by switching bonds under a model of springs, with 21 H atoms on chosen sorts of site. The learned potential PET-MAD relaxed the lowest, and r²SCAN chose among eight for a low energy, a clean gap, a small field in the channel and a usual density. The cell was aged until 47 anneals and pushes with PET-MAD proposed nothing that r²SCAN put 0.01 eV lower. r²SCAN then relaxed its atoms and its period. A real interface has many local structures, and this is only one.", "method": "Plane-wave PAW DFT in our DFT code, with waves that fade out about a cutoff of 510 eV and end at 561, the one k-point (¼, ¼, ¼) and 0.01 eV of Gaussian smearing. The meta-GGA r²SCAN and the screened hybrid HSE06 each relaxed all the atoms, at a fixed lattice. The learned potential PET-MAD, which knows no charge, relaxed 112 starts near this site and proposed 32 forms. Rough neutral single points, and then the relaxed states' orbitals, suggested which charges could be stable with the Fermi level between about 0.2 and 4.8 eV on HSE06's scale below. No charge past ±4 was tried, nor past ±2 in a cell that differs from the clean one only by an O atom or an added H. r²SCAN relaxed the likeliest forms, and some that were built by rule, with the charge +1, 0 or −1. In each charge that it held, it also relaxed any new form among the lowest two that another learned potential found from those forms and 32 or more distortions. That search had two rounds, whose starts and forms are counted together, repeats included. The second had more and other distortions, and handed up to twice as many forms to r²SCAN. HSE06 relaxed the lowest of them and further starts, with the charge +1 or −1. Each charge's lowest state was then solved again, in every functional, with a free spin and a search for lower electronic states. A charge counts only if it stays at the defect. Its periodic images are removed by this study's own solution of Komsa and Pasquarello's model, with a Gaussian charge and a fitted dipole between layers of calculated permittivity, lined up at the far atoms. As a check, HSE06 relaxed each state again in a cell of twice the area, without that search. A layer's band edges are calculated apart, in the same functional on a k-mesh, and lined up by the potential at its inner atoms. They are the bulk material's, and lack a thin layer's confinement, though a monolayer's are those of the lone sheet. A crystal's have r²SCAN's shift from spin–orbit coupling, which nothing else has, and a glass's lie in the tails of its bands. No energy has vibrations or temperature.", "known_errors": "Against 10 measured levels of dangling bonds at Si and SiC under SiO₂, HSE06 was 0.58 eV off on average (28% of the gap). That failed our check, as it did no better between like cases than predicting no change. On Si its +1/0 levels were on average 0.31 eV too low (28%), and its 0/−1 levels 0.13 eV too high (12%). On SiC those of a C adatom over a second-layer C, which may not be the measured centre, were 2.01 eV too high (62%). On the hollow site, which was tried afterwards, its +1/0 level was 0.43 eV too low (13%), and its 0/−1 level 0.92 eV too high (28%). Against 46 measured levels of main-group defects in bulk crystals, placed in the middle of such stacks' channels, HSE06 gave a value for 43, and was 0.13 eV off on average (7% of the gap). That missed our marks, but beat predicting no change between like cases. Against 24 measured levels of transition metals placed likewise, HSE06 was 0.18 eV off on average (13% of the gap). That passed our check. Against 9 measured levels in insulators, which are less surely assigned, HSE06 gave a value for 7, and was 0.54 eV off on average (8% of the insulator's calculated gap), mostly too low. That missed our marks, but beat predicting no change between like cases. Against 36 measured valence offsets at insulators, HSE06 was 0.73 eV off on average (36% of their size), mostly too low. That missed our marks, but beat predicting no change between like cases. HSE06's isotropic hyperfine couplings were a median of 22% from 9 measured ones. That missed our marks, but beat predicting no change between like cases. This stack's HSE06 barrier for holes from amorphous Si₃N₄ into GaN, at its (0001) face, is 0.10 eV (23%) over the median of 4 laboratories' measurements, which span 1.6 eV. This stack's HSE06 barrier for holes from GaN into amorphous Si₃N₄, at its (000-1) face, is 0.51 eV (11% of the latter layer's calculated gap) under the median of 2 laboratories' measurements. At the nitride's K centre (a dangling bond on Si with three N behind it), HSE06 had the neutral's spin on that Si, as measured, at 6 of 6 sites, and the measured negative U at 2 of 6 sites (with no value at 1). The mean of its two levels was 1.22 eV too low (27% of the gap). This is no independent check. A 4×4 k-mesh moved r²SCAN's formation energies of seven defects by up to 0.03 eV (about 1%) in a stack on Si that is 12 Å wide, and a Si vacancy's by 0.18 eV (about 5%) in one of 11 Å. The search for forms had one round unless the method says two, and it can miss a lower one, above all in a glass. After one round, a harder search put some charge over 0.1 eV lower in r²SCAN in 18 of 70 random defects, by 0.55 eV on average (19% of those formation energies) and up to 1.3. After two, a third round did so in 8 of 50 others, by 0.47 eV on average (23% of those formation energies) and up to 1.0. A state with fewer than two unpaired electrons had our DFT code's light search for lower electronic states, and its standard one lowered none of 180 such states. In 139 defects, VASP's r²SCAN levels on the same structures differed by 0.02 eV on average (0.8% of the first layer's HSE06 gap).", "notes": ["The defect may have further levels in its own layer's wider gap, since a charge whose orbital lies in the bands of GaN can't be kept on it here.", "In HSE06 the valence band of amorphous Si₃N₄ reaches into the gap of GaN, to 0.42 eV, so a level or a Fermi level under that lies in that band."], "conventions": "Edges, levels and orbitals count from each functional's own valence edge of GaN, where that layer comes nearest to the defect. A formation energy has the Fermi level there, and exchanges atoms with H₂ molecules. Atoms keep their numbers in the clean stack. The near atoms' places count from the defect's centre, with z across the layers. Each is at its periodic image nearest that, so a bond may cross the cell's edge. An IAO charge is an atom's charge in our DFT code's intrinsic atomic orbitals. A distortion includes any shift of whole layers against each other, which so small a cell can exaggerate.", "band_edges_eV": {"HSE06": {"GaN": {"valence": 0.0, "conduction": 3.21}, "amorphous Si₃N₄": {"valence": 0.42, "conduction": 4.86}}, "HISS": {"GaN": {"valence": 0.0, "conduction": 4.06}, "amorphous Si₃N₄": {"valence": 0.33, "conduction": 5.61}}, "TASK": {"GaN": {"valence": 0.0, "conduction": 3.11}, "amorphous Si₃N₄": {"valence": 0.51, "conduction": 5.02}}, "r²SCAN": {"GaN": {"valence": 0.0, "conduction": 2.36}, "amorphous Si₃N₄": {"valence": 0.49, "conduction": 4.04}}, "G₀W₀ from HSE06, in the bulk crystal, on HSE06's scale, with no like correction to the defect's levels": {"known_error": "G₀W₀'s edges aren't shown to be better than the hybrids'. It has no vertex terms or vibrations, its gap of Si is 1.41 eV, or 26% over the 1.12 measured at room temperature, and a start from r²SCAN made seven crystals' gaps 6 to 15% narrower.", "GaN": {"valence": -0.8, "conduction": 3.11}}}, "lowest held charges as the Fermi level rises through the gap of GaN": {"HSE06": ["+1", "−1"], "HISS": ["+1", "−1"], "TASK": ["+1", "−1"], "r²SCAN": ["+1"]}, "charge_transition_levels": [{"charges": "+1/−1", "eV": {"HSE06": 3.15, "HISS": 3.54, "TASK": 2.73, "r²SCAN": 2.52}, "against GaN": {"in the gap": ["HSE06", "HISS", "TASK"], "over the conduction edge": ["r²SCAN"]}, "in_HSE06": {"both_charges_can_be_the_lowest": true, "mass_weighted_distortion_angstrom_root_u": 10.3, "note": "The two charges differ in their bonds, so the distortion and any relaxation energy include that rebonding, which may have a barrier.", "from the edges of GaN, eV": {"over_valence": 3.15, "under_conduction": 0.06}, "from the edges of amorphous Si₃N₄, eV": {"over_valence": 2.73, "under_conduction": 1.71}, "eV in a cell of twice the area": 3.18}}], "charge_states": [{"charge": "+1", "formation_energy_eV": {"HSE06": -3.04, "HISS": -3.47, "r²SCAN": -2.43}, "in_HSE06": {"net_spin_moment_mu_B": 0, "atoms": [{"atom": "H293", "bonds_angstrom": {"N268": 0.999}, "iao_charge": 0.29}, {"atom": "Si222", "bonds_angstrom": {"N268": 1.731, "N271": 1.759, "N263": 1.79, "N256": 1.813}, "bond_angles_degrees": [89.5, 90.9, 107.4, 119.6, 120.1, 122.4], "iao_charge": 1.46, "iao_charge_in_the_clean_stack": 1.43}, {"atom": "N237", "bonds_angstrom": {"Si228": 1.689, "Si204": 1.701, "Si212": 1.706}, "bond_angles_degrees": [96.7, 122.0, 126.8], "iao_charge": -1.15, "iao_charge_in_the_clean_stack": -1.1}, {"atom": "Si223", "bonds_angstrom": {"N177": 1.705, "N235": 1.71, "N270": 1.758, "N250": 1.988}, "bond_angles_degrees": [82.3, 102.1, 105.6, 117.9, 121.5, 126.0], "iao_charge": 1.47, "iao_charge_in_the_clean_stack": 1.44}, {"atom": "N268", "bonds_angstrom": {"H293": 0.999, "Si220": 1.671, "Si222": 1.731}, "bond_angles_degrees": [118.1, 118.2, 118.6], "iao_charge": -1.03, "iao_charge_in_the_clean_stack": -1.09}], "new_bonds_angstrom": {"Si223–N250": 1.99, "N268–H293": 1.0}, "broken_bonds_angstrom": {"Si222–N237": 2.31, "Si223–N268": 3.14}, "largest_move_of_a_host_atom_angstrom": {"within 5 Å": 0.79, "beyond": 0.32}, "included_correction_for_periodic_images_eV": 0.13, "near_atoms_angstrom": {"H293": [0.0, 0.0, 0.0], "N268": [-0.59, -0.14, 0.79], "N270": [1.38, 0.83, -0.95], "N267": [-0.57, -1.23, -1.78], "Si220": [-1.36, 1.2, 1.44], "Si222": [-0.28, -1.5, 1.82], "Si217": [0.43, 0.07, -2.38], "N237": [1.89, -1.11, 1.11], "Si228": [2.51, -0.42, -0.3], "Si223": [0.83, 2.4, -0.38], "N250": [-0.94, 2.63, 0.5], "N247": [2.21, -2.0, -1.09], "Si212": [1.69, -2.69, 0.49], "N271": [0.1, -3.06, 1.11], "Si205": [-2.29, -1.68, -1.65], "N265": [-2.67, -2.03, 0.11], "N292": [-3.03, 0.92, 1.24], "N263": [0.65, -0.9, 3.23], "N256": [-1.84, -1.18, 2.69], "N235": [1.38, 3.21, 1.02], "Si204": [2.42, -0.83, 2.7], "N177": [0.74, 3.3, -1.83]}}, "change of HSE06's formation energy in a cell of twice the area, eV": -0.01, "higher_forms_without_the_electronic_search": {"r²SCAN": [{"eV_higher": 0.33, "net_spin_moment_mu_B": 0, "new_bonds_angstrom": {"N268–H293": 1.01}, "broken_bonds_angstrom": {"Si222–N268": 2.93}}, {"eV_higher": 0.44, "net_spin_moment_mu_B": 0, "new_bonds_angstrom": {"Si205–N245": 1.87, "N267–H293": 1.01}, "broken_bonds_angstrom": {"Si205–N267": 3.12}}, {"eV_higher": 0.7, "net_spin_moment_mu_B": 0, "new_bonds_angstrom": {"N267–H293": 1.02}}, {"eV_higher": 1.12, "net_spin_moment_mu_B": 0, "new_bonds_angstrom": {"N265–H293": 1.04}}]}}, {"charge": "−1", "formation_energy_eV": {"HSE06": 3.25, "HISS": 3.6, "r²SCAN": 2.6}, "in_HSE06": {"net_spin_moment_mu_B": 0, "atoms": [{"atom": "H293", "bonds_angstrom": {"Si205": 1.437}, "iao_charge": -0.17}, {"atom": "Si205", "bonds_angstrom": {"H293": 1.437, "N285": 1.714, "N267": 1.748, "N265": 1.769}, "bond_angles_degrees": [97.3, 101.7, 105.9, 112.1, 116.0, 120.1], "iao_charge": 1.25, "iao_charge_in_the_clean_stack": 1.47}, {"atom": "N269", "bonds_angstrom": {"Si213": 1.645, "Si218": 1.655}, "bond_angles_degrees": [135.1], "iao_charge": -1.17, "iao_charge_in_the_clean_stack": -1.09}], "new_bonds_angstrom": {"Si205–H293": 1.44}, "broken_bonds_angstrom": {"Si205–N269": 3.05}, "largest_move_of_a_host_atom_angstrom": {"within 5 Å": 0.73, "beyond": 0.19}, "included_correction_for_periodic_images_eV": 0.1, "near_atoms_angstrom": {"N268": [-0.23, 0.6, 0.74], "Si222": [0.01, -1.07, 1.58], "Si223": [0.66, 1.95, -0.1], "N270": [1.6, 0.78, -1.08], "N267": [-0.56, -1.25, -1.82], "H293": [-2.18, 0.23, -0.66], "N237": [1.86, -1.06, 1.07], "Si217": [0.51, 0.05, -2.36], "Si220": [-1.45, 1.42, 1.55], "Si228": [2.58, -0.45, -0.38], "Si205": [-2.19, -1.1, -1.22], "N271": [0.11, -2.88, 1.02], "Si212": [1.71, -2.69, 0.45], "N247": [2.3, -2.04, -1.1], "N265": [-2.67, -1.95, 0.26], "N250": [-1.39, 2.96, 0.81], "N292": [-3.09, 0.99, 1.33], "Si213": [-0.54, -2.87, -2.45], "N285": [-3.43, -1.11, -2.4], "N269": [-1.83, -3.17, -3.42], "Si218": [-2.34, -2.63, -4.89]}}, "change of HSE06's formation energy in a cell of twice the area, eV": 0.05, "higher_forms_without_the_electronic_search": {"r²SCAN": [{"eV_higher": 0.06, "net_spin_moment_mu_B": 0, "new_bonds_angstrom": {"Si205–H293": 1.42, "Si223–N250": 1.98, "Si227–N283": 1.84, "Si234–N269": 1.72}, "broken_bonds_angstrom": {"Si205–N269": 3.24, "Si222–N237": 2.45, "Si223–N268": 3.01, "Si227–N271": 2.53, "Si234–N283": 2.67}}, {"eV_higher": 0.51, "net_spin_moment_mu_B": 0, "new_bonds_angstrom": {"Si223–H293": 1.44}, "broken_bonds_angstrom": {"Si222–N237": 2.27, "Si223–N268": 3.17}}, {"eV_higher": 0.59, "net_spin_moment_mu_B": 0, "new_bonds_angstrom": {"Si217–H293": 1.4}, "broken_bonds_angstrom": {"Si217–N270": 3.31}}, {"eV_higher": 0.82, "net_spin_moment_mu_B": 0, "new_bonds_angstrom": {"Si217–H293": 1.61, "Si223–H293": 1.65}}, {"eV_higher": 0.9, "net_spin_moment_mu_B": 0, "new_bonds_angstrom": {"Si212–H293": 1.5}}, {"eV_higher": 1.55, "net_spin_moment_mu_B": 0, "new_bonds_angstrom": {"Si222–H293": 1.42}, "broken_bonds_angstrom": {"Si222–N271": 2.52}}]}}], "charges_tried_and_not_held": {"r²SCAN": {"0": "an electron lay in the stack's own empty states, wholly or in part"}}, "agreement_of_the_functionals": {"formation_energies_of_one_sign": "2 of 2"}, "run_times": ["r²SCAN relaxation in our DFT code, 17 runs (292 to 293 atoms): 60 to 506 s each on 16 vCPUs (AMD EPYC, Intel Xeon, Intel Xeon 6975P-C).", "search of the defect's forms with the learned potential PET-MAD, 2 runs (293 atoms): 591 to 1,075 s each on 16 vCPUs (Intel Xeon).", "r²SCAN single point with a search for lower states in our DFT code (292 atoms): 124 s on 16 vCPUs (AMD EPYC).", "r²SCAN rough single points on the proposed forms in our DFT code, 5 runs (293 atoms): 111 to 204 s each on 16 vCPUs (AMD EPYC, Intel Xeon).", "relaxations with a learned potential, and not DFT, 4 runs (293 atoms): 11 to 31 s each on one shared H100.", "r²SCAN single point with a search for lower states in our DFT code, 2 runs (293 atoms): 12 to 18 s each on one H100.", "r²SCAN relaxation in our DFT code, 9 runs (293 atoms): 13 to 29 s each on one H100.", "HSE06 relaxation in our DFT code, 4 runs (292 to 293 atoms): 327 to 835 s each on 16 vCPUs (AMD EPYC).", "HSE06 single point with a search for lower states in our DFT code, 3 runs (292 to 293 atoms): 599 to 1,315 s each on 32 vCPUs (AMD EPYC, AMD EPYC 9755).", "HISS single point with a search for lower states in our DFT code, 3 runs (292 to 293 atoms): 620 to 1,587 s each on 32 vCPUs (AMD EPYC, Intel Xeon).", "TASK single point with a search for lower states in our DFT code, 3 runs (292 to 293 atoms): 135 to 242 s each on 16 vCPUs (AMD EPYC, Intel Xeon 6975P-C).", "HSE06 relaxation in our DFT code, 3 runs (584 to 585 atoms): 43 to 46 s each on one H100."]}